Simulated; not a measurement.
{"formula": "VNi6Rh", "space_group": "Amm2", "property": "relaxed structure and formation energy", "method": {"name": "r²SCAN", "program": "dft", "known_error": "On magnetic metals in our tests, it missed measured formation enthalpies by 0.08 eV per atom and volumes by 2% on average. Its competing phases and elements may have used any of our builds. Put on one zero, their energies agreed within 0.13 meV per atom in nine of ten, but about one magnetic run in fifty ended in another state."}, "notes": ["A learned potential took the relaxation's first steps, and DFT finished it. No distortion of lower symmetry was looked for, except any that an order of spins or orbitals brings, so the crystal may be unstable against one.", "The hull is built from a list of measured and predicted phases of these elements, in the same method. Most of those were relaxed by a learned potential and then loosely by DFT, which in a few left the potential's cell as it was.", "In our tests the cohesive energies of 22 transition metals missed by 0.4 eV per atom on average, and a compound carries its elements' errors in proportion.", "The states at the Fermi level are averaged over about 0.1 eV.", "A label such as Ni1 counts that element's sites, in the structure's order.", "The formation energy is relative to bcc V, ferromagnetic fcc Ni and fcc Rh.", "Our list of phases has no other structure of this formula, so none was compared.", "r²SCAN can give a metal moments that are too large, or that the real one lacks, and can choose the wrong order."], "structure": {"cell": {"a": 4.082, "b": 4.988, "c": 8.808}, "sites": [["V", "2a", 0, 0, 0], ["Ni", "2b", 0.5, 0, 0.1623], ["Ni", "2b", 0.5, 0, 0.6667], ["Ni", "4d", 0, 0.2485, 0.7505], ["Ni", "4e", 0.5, 0.2485, 0.9094], ["Rh", "2a", 0, 0, 0.5017]], "relaxed_in": "r²SCAN", "before_relaxation": {"source": "a calculated one from the Alexandria database", "space_group": "Amm2", "cell": {"a": 4.105, "b": 5.067, "c": 8.902}, "sites": [["V", "2a", 0, 0, 0], ["Ni", "2b", 0.5, 0, 0.1635], ["Ni", "2b", 0.5, 0, 0.669], ["Ni", "4d", 0, 0.2489, 0.7509], ["Ni", "4e", 0.5, 0.2476, 0.9113], ["Rh", "2a", 0, 0, 0.5026]]}}, "values": {"formation_energy_eV_per_atom": -0.062, "energy_above_hull_meV_per_atom": 83, "cohesive_energy_eV_per_atom": 4.82, "band_gap_eV": 0.0, "states_at_fermi_level_per_eV_per_atom": 1.23, "unenhanced_sommerfeld_coefficient_mJ_per_K2_per_mol_of_atoms": 2.91, "density_g_per_cm3": 9.37, "volume_Å3_per_atom": 11.21, "magnetic_order": "ferrimagnetic", "kind_of_order_is_decided_in_this_method": true, "net_moment_μB_per_formula_unit": 2.31, "dimensions_of_bonding": 3, "is_polar": true, "nearest_neighbours_Å": {"Ni–Ni": 2.47, "V–Ni": 2.49, "V–Rh": 2.49}, "neighbours": {"V": "10 Ni (2 at 2.49, 6 at 2.52 and 2 at 2.54 Å) and 2 Rh at 2.49 Å [anticuboctahedron]", "Ni1": "2 V at 2.49 Å and 10 Ni at 2.49 to 2.55 Å [anticuboctahedron]", "Ni2": "10 Ni at 2.47 to 2.59 Å and 2 Rh at 2.51 Å [anticuboctahedron]", "Ni3": "8 Ni at 2.48 to 2.52 Å, 2 Rh at 2.52 and 2.54 Å and 2 V at 2.52 and 2.54 Å [anticuboctahedron]", "Ni4": "8 Ni at 2.47 to 2.59 Å, 2 V at 2.52 Å and 2 Rh at 2.53 Å [anticuboctahedron]", "Rh": "2 V at 2.49 Å and 10 Ni at 2.51 to 2.54 Å [anticuboctahedron]"}, "lowest_mixture_of_other_formulas": [{"formula": "Ni", "share_of_atoms": 0.5}, {"formula": "VNi3", "space_group": "I4/mmm", "share_of_atoms": 0.333, "formation_energy_eV_per_atom": -0.223, "structure_is_from": "the Materials Project"}, {"formula": "VRh3", "space_group": "P6_3/mmc", "share_of_atoms": 0.167, "formation_energy_eV_per_atom": -0.424, "structure_is_from": "the Materials Project"}], "energy_above_that_mixture_meV_per_atom": 83}, "notes_on_the_results": {"notes": ["The VRh₃ in the mixture lies 9 meV per atom below a measured form, which is in space group Pm-3m (COD 1523066)."]}, "run_times": {"relaxation_and_ground_state": ["The learned potential PET-OMat, first guess at the structure, which DFT may not use (8 atoms): 15 s on 4 vCPUs (AMD EPYC).", "r²SCAN single point, 2 runs (8 atoms, spin-polarised): 1.8 min (360 k-points, light settings) and 2.4 min (96 k-points) on 4 vCPUs (AMD EPYC).", "r²SCAN single point (8 atoms, 360 k-points, spin-polarised, light settings): 78 s on 16 vCPUs (AMD EPYC).", "r²SCAN relaxation (8 atoms, 420 k-points, spin-polarised, 5 steps): 22 s on 16 vCPUs (AMD EPYC).", "r²SCAN single point, 26 runs (8 atoms, 360 k-points, light settings): from 11 s to 49 s (spin-polarised) on 4 vCPUs (AMD EPYC), summing to 14 min.", "r²SCAN single point, 22 runs (spin-polarised): from 12 s to 34 s (both of those: 16 atoms, 180 k-points, light settings) on 16 vCPUs (AMD EPYC), summing to 7.4 min.", "r²SCAN single point with band energies (8 atoms, 960 k-points, bands at 393 k-points, spin-polarised): 39 s on 16 vCPUs (AMD EPYC).", "Together these used 3.8 vCPU-hours."]}}